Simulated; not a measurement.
{"material": "amorphous La₅₇Zr₄₃ oxynitride with 40% N", "family": "amorphous high-κ oxides", "design": {"base": "La", "second": "Zr", "second_percent": 43, "third": null, "third_percent": 0, "fourth": null, "fourth_percent": 0, "nitrogen": 40}, "nominal_atomic_percent": {"La": 23.46, "N": 23.53, "O": 35.3, "Zr": 17.7}, "method": "One cell of this glass, which learned potentials quenched from the melt and DFT then relaxed. One cell's values scatter about the glass's. Springs kept the hot anions from pairing. So fast a quench leaves more disorder than a real glass has, and the composition may really crystallise or unmix. VASP then calculated the cells in r²SCAN+rVV10 at one k-point, without spin. A cell counts as relaxed if no force is over 0.15 eV/Å. A learned potential proposes how the ions follow a strain or a field, and directions in which it slides are pinned. That can leave one cell's modulus a fifth too high. The moduli are Voigt's averages, an upper bound. Neighbours are counted within 1.32 times the cation's usual distance to its three nearest anions, and their means are over the cations. The mean bond length averages each kind of bond's median. The formation energy is from the elements' crystals and molecules, whose runs had their own cutoff and k-meshes, with no correction. The electrons' responses are plain r²SCAN's. The spectrum is of independent electrons on a finer mesh, with the empty bands raised by HSE06's shift. Tauc's line is fitted where α is 30,000 to 200,000 per cm, and no gap is given where it ends well below the cells' lowest transitions. The index is at 633 nm, from ε∞ in a finite field, with that spectrum's dispersion.", "check_against_measurements": {"summary": "Against measurements on dense films and bulk glasses of oxides and oxynitrides, this method's mean error, and its root-mean-square error in a change, were: density 1% low and 5% (45 cases); Young's modulus 18% low and 21% (29 cases); index 1% high and 3% (34 cases); dielectric constant κ 3% low and 37% (76 cases); Tauc gap 13% low and 23% (31 cases, and 1 with no value). Over amorphous materials of all sorts, they were 1% high and 2% for 50 bond lengths, and 1% high and 13% for 53 coordination numbers. No formation energy or thermal conductivity was compared.", "properties": {"density": {"bar": "met", "least_change_taken_as_resolved": "12%"}, "Young's modulus": {"bar": "missed, with an error in a change of 21% (23% among films), against a bar of 11% and 64% for predicting no change", "least_change_taken_as_resolved": "26%"}, "refractive index": {"bar": "missed, with an error in a change of 4.1% among films, against a bar of 3.5% and 19% for predicting no change", "least_change_taken_as_resolved": "7%"}, "dielectric constant κ": {"bar": "missed, with an error in a change of 37% (45% among films), against a bar of 15% and 90% for predicting no change", "least_change_taken_as_resolved": "57%"}, "Tauc gap": {"bar": "missed, with an error in a change of 23%, against a bar of 9% and 39% for predicting no change", "least_change_taken_as_resolved": "26%"}, "mean bond length": {"bar": "missed, with an error in a change of 2.7% among films, against a bar of 2% and 22% for predicting no change", "least_change_taken_as_resolved": "4%"}, "mean coordination number": {"bar": "missed, with an error in a change of 13% (15% among films), against a bar of 10% and 69% for predicting no change", "least_change_taken_as_resolved": "17%"}}}, "known_limit": "In the comparison with measurements, five of nine films with much La or Zr had a calculated κ of 1.6 to 1.8 times the measured one, though two of LaLuO₃ had a third too little. So a rise in κ that comes from adding either may not be real.", "atoms_in_the_cell": {"La": 24, "N": 24, "O": 36, "Zr": 18}, "density_g_per_cm3": 5.892, "youngs_modulus_gpa": 77.292, "mean_coordination": 5.81, "mean_bond_length_angstrom": 2.362, "formation_energy_ev_per_atom": -2.796, "bulk_modulus_gpa": 76.749, "shear_modulus_gpa": 29.01, "failures": [], "structure_from_the_learned_potential": {"cubic_cell_side_angstrom": 11.874, "positions_angstrom": {"La": [[2.993, 4.715, 3.973], [4.352, 7.681, 1.046], [1.428, 0.681, 11.343], [7.44, 10.36, 2.493], [4.607, 11.133, 0.221], [11.518, 0.146, 8.32], [3.672, 3.449, 0.444], [4.185, 7.265, 6.351], [7.722, 0.152, 8.159], [0.145, 5.981, 6.784], [3.982, 5.963, 9.467], [7.56, 9.05, 10.702], [1.717, 7.862, 3.587], [9.545, 3.34, 8.426], [2.551, 1.097, 6.223], [10.329, 8.413, 0.983], [5.608, 3.655, 7.055], [9.107, 1.877, 2.335], [11.012, 10.896, 4.778], [1.278, 3.629, 9.243], [6.25, 6.378, 3.67], [1.021, 8.888, 10.0], [5.892, 2.161, 3.463], [6.86, 2.209, 11.214]], "N": [[10.904, 1.231, 0.792], [8.929, 10.353, 0.398], [9.713, 6.476, 2.787], [1.216, 5.778, 2.511], [10.05, 6.598, 8.046], [8.118, 6.643, 5.576], [7.762, 8.497, 8.096], [7.838, 3.849, 3.298], [5.619, 5.983, 7.767], [4.194, 1.453, 11.172], [3.091, 11.207, 4.95], [8.668, 3.714, 0.031], [1.14, 2.998, 4.215], [10.476, 8.289, 10.245], [0.292, 0.587, 6.146], [7.258, 11.182, 5.947], [4.066, 7.028, 3.228], [2.056, 0.831, 1.869], [7.906, 4.101, 6.944], [3.064, 10.511, 10.352], [11.501, 5.003, 10.829], [8.72, 6.754, 0.015], [10.713, 3.857, 1.959], [10.574, 4.406, 5.204]], "O": [[8.132, 5.334, 9.537], [9.633, 1.381, 7.394], [9.448, 10.745, 9.175], [6.116, 1.848, 8.837], [4.322, 3.403, 2.547], [3.51, 8.195, 8.494], [9.727, 9.49, 3.156], [5.725, 7.237, 10.793], [6.589, 5.788, 1.422], [0.761, 10.086, 3.372], [0.004, 9.588, 7.996], [1.218, 3.226, 0.473], [3.281, 9.71, 1.764], [11.834, 10.944, 10.731], [2.938, 5.724, 11.729], [7.319, 8.608, 4.049], [9.621, 9.232, 6.005], [2.169, 6.453, 5.478], [0.747, 7.697, 0.321], [11.479, 7.229, 4.698], [5.033, 4.914, 5.112], [5.525, 4.254, 10.993], [1.766, 5.789, 8.552], [3.688, 3.394, 8.633], [5.27, 9.308, 6.197], [4.264, 11.708, 7.692], [1.988, 1.232, 8.867], [5.909, 10.597, 9.987], [8.651, 1.18, 10.274], [11.376, 2.106, 10.02], [4.961, 1.614, 5.572], [5.54, 11.58, 3.446], [7.011, 1.109, 1.496], [10.841, 1.283, 3.768], [6.096, 9.368, 0.895], [11.866, 3.477, 7.384]], "Zr": [[7.717, 6.342, 7.676], [4.297, 10.027, 8.873], [9.923, 11.703, 11.195], [8.58, 4.647, 5.131], [8.675, 5.083, 1.645], [0.535, 2.14, 2.33], [4.097, 1.45, 9.177], [9.978, 6.307, 10.184], [1.01, 5.715, 0.453], [9.514, 7.817, 4.376], [11.305, 5.209, 3.4], [5.183, 11.324, 5.428], [9.97, 8.757, 8.229], [10.71, 3.214, 11.737], [11.495, 2.469, 5.455], [7.381, 9.18, 6.122], [6.948, 5.718, 11.205], [2.475, 11.067, 3.03]]}}, "structure_relaxed_by_dft": {"cubic_cell_side_angstrom": 11.839, "positions_angstrom": {"La": [[3.001, 4.654, 4.01], [4.425, 7.625, 1.073], [1.434, 0.637, 11.362], [7.451, 10.372, 2.484], [4.641, 11.124, 0.358], [11.412, 0.187, 8.336], [3.65, 3.492, 0.385], [3.943, 7.448, 6.363], [7.65, 0.126, 8.097], [0.124, 5.959, 6.74], [4.009, 5.941, 9.377], [7.551, 9.045, 10.667], [1.732, 7.815, 3.416], [9.42, 3.314, 8.492], [2.507, 1.11, 6.313], [10.34, 8.448, 0.966], [5.593, 3.613, 7.019], [9.097, 1.853, 2.424], [11.223, 10.772, 4.782], [1.258, 3.629, 9.224], [6.23, 6.292, 3.708], [1.048, 8.866, 9.962], [5.804, 2.282, 3.509], [6.844, 2.17, 11.232]], "N": [[10.847, 1.214, 0.815], [8.865, 10.365, 0.417], [9.758, 6.475, 2.734], [1.278, 5.655, 2.466], [10.007, 6.629, 8.012], [8.14, 6.634, 5.523], [7.708, 8.547, 8.009], [7.869, 3.844, 3.258], [5.515, 6.043, 7.501], [4.245, 1.458, 11.185], [2.954, 11.096, 5.118], [8.646, 3.768, 11.783], [1.151, 2.963, 4.248], [10.41, 8.287, 10.228], [0.286, 0.625, 6.203], [7.19, 11.198, 5.732], [4.075, 6.927, 3.304], [2.069, 0.778, 1.926], [7.868, 4.105, 6.939], [3.046, 10.516, 10.423], [11.466, 5.002, 10.777], [8.686, 6.766, 0.015], [10.685, 3.849, 1.932], [10.548, 4.398, 5.17]], "O": [[8.038, 5.429, 9.459], [9.52, 1.38, 7.393], [9.371, 10.718, 9.146], [6.131, 1.86, 8.822], [4.186, 3.312, 2.474], [3.41, 8.244, 8.561], [9.764, 9.504, 3.138], [5.704, 7.223, 10.738], [6.543, 5.783, 1.434], [0.931, 10.021, 3.306], [0.006, 9.568, 7.975], [1.229, 3.169, 0.421], [3.287, 9.555, 1.774], [11.769, 10.897, 10.729], [2.905, 5.741, 11.583], [7.359, 8.582, 3.973], [9.624, 9.24, 5.968], [2.124, 6.384, 5.431], [0.766, 7.692, 0.378], [11.49, 7.253, 4.657], [5.241, 4.389, 4.831], [5.543, 4.241, 10.916], [1.801, 5.78, 8.45], [3.695, 3.396, 8.676], [5.266, 9.279, 6.075], [4.317, 11.651, 7.737], [2.007, 1.229, 8.899], [5.914, 10.645, 10.047], [8.61, 1.202, 10.223], [11.327, 2.079, 9.997], [4.883, 1.551, 5.572], [5.046, 11.427, 3.292], [6.997, 1.057, 1.617], [10.843, 1.241, 3.809], [6.107, 9.327, 0.919], [11.784, 3.482, 7.402]], "Zr": [[7.634, 6.389, 7.6], [4.295, 10.027, 8.97], [9.88, 11.697, 11.188], [8.561, 4.637, 5.122], [8.686, 5.085, 1.633], [0.571, 2.086, 2.368], [4.117, 1.44, 9.198], [9.941, 6.31, 10.139], [1.01, 5.709, 0.424], [9.526, 7.821, 4.327], [11.302, 5.192, 3.375], [5.062, 11.278, 5.357], [9.927, 8.755, 8.177], [10.673, 3.193, 11.717], [11.439, 2.457, 5.471], [7.363, 9.208, 6.002], [6.939, 5.707, 11.195], [2.708, 11.036, 3.079]]}}, "run_times": ["melt and quench on the learned potential PET-MAD-S 1.6 (with VASP's single points, to correct its pressure), 6 runs (102 atoms): 4,625 to 8,087 s each on 4 vCPUs (AMD EPYC, Intel Xeon).", "r²SCAN+rVV10 relaxation in VASP, 6 runs (102 atoms): 1,019 to 2,460 s each on 16 vCPUs (AMD EPYC, Intel Xeon).", "r²SCAN response to a field in VASP, 4 runs (102 atoms): 2,271 to 6,468 s each on 16 vCPUs (AMD EPYC, Intel Xeon).", "r²SCAN+rVV10 force constants in VASP, 4 runs (102 atoms): 1,137 to 1,923 s each on 16 vCPUs (AMD EPYC, Intel Xeon).", "r²SCAN+rVV10 elastic constants in VASP, 6 runs (102 atoms): 1,908 to 3,944 s each on 16 vCPUs (AMD EPYC).", "HSE06 levels in VASP, 4 runs (102 atoms): 407 to 778 s each on 16 vCPUs (AMD EPYC, Intel Xeon).", "r²SCAN optical spectrum in VASP, 4 runs (102 atoms): 1,554 to 2,158 s each on 16 vCPUs (AMD EPYC).", "a step, with no result: 9,407 s on 16 vCPUs (AMD EPYC)."]}